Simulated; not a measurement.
{"formula": "WMo3", "space_group": "P4/mmm", "property": "relaxed structure and formation energy", "method": {"name": "r²SCAN", "program": "dft", "known_error": "On alloys and other crystals with few anions or none in our tests, it missed measured formation enthalpies by 0.05 eV per atom and volumes by 1.5% on average. Its competing phases and elements may have used one too. Put on one zero, their energies agreed within 0.13 meV per atom in nine of ten, but about one magnetic run in fifty ended in another state."}, "notes": ["A learned potential took the relaxation's first steps, and DFT finished it. No distortion of lower symmetry was looked for, except any that an order of spins or orbitals brings, so the crystal may be unstable against one.", "The values with spin–orbit coupling rest on a further run, with no atom moved. All the others leave it out.", "The hull is built from a list of measured and predicted phases of these elements, in the same method. Most of those were relaxed by a learned potential and then loosely by DFT, which in a few left the potential's cell as it was.", "In our tests the cohesive energies of 22 transition metals missed by 0.4 eV per atom on average, and a compound carries its elements' errors in proportion.", "The states at the Fermi level are averaged over about 0.1 eV.", "A label such as Mo1 counts that element's sites, in the structure's order.", "The formation energy is relative to bcc W and bcc Mo."], "caution": "Some of these results are doubtful; see the notes after them.", "values": {"formation_energy_eV_per_atom": -0.001, "energy_above_hull_meV_per_atom": 3, "cohesive_energy_eV_per_atom": 6.22, "band_gap_eV": 0.0, "states_at_fermi_level_per_eV_per_atom": 0.51, "unenhanced_sommerfeld_coefficient_mJ_per_K2_per_mol_of_atoms": 1.19, "density_g_per_cm3": 12.47, "volume_Å3_per_atom": 15.7, "magnetic_order": "none", "formation_energy_with_spin_orbit_eV_per_atom": 0.004, "band_gap_with_spin_orbit_eV": 0.0, "states_at_fermi_level_with_spin_orbit_per_eV_per_atom": 0.5, "dimensions_of_bonding": 3, "is_polar": false, "nearest_neighbours_Å": {"Mo–Mo": 2.73, "W–Mo": 2.73}, "neighbours": {"W": "10 Mo (8 at 2.73 and 2 at 3.16 Å) and 4 W at 3.16 Å", "Mo1": "12 Mo (8 at 2.73 and 4 at 3.16 Å) and 2 W at 3.16 Å", "Mo2": "10 Mo (4 at 2.73, 1 at 3.15 and 5 at 3.16 Å) and 4 W at 2.73 Å"}, "lowest_mixture_of_other_formulas": [{"formula": "WMo", "space_group": "Pm-3m", "share_of_atoms": 0.5, "formation_energy_eV_per_atom": -0.008, "structure_is_from": "OQMD"}, {"formula": "Mo", "share_of_atoms": 0.5}], "energy_above_that_mixture_meV_per_atom": 3}, "structure": {"cell": {"a": 3.155, "c": 6.31}, "sites": [["W", "1a", 0, 0, 0], ["Mo", "1b", 0, 0, 0.5], ["Mo", "2h", 0.5, 0.5, 0.2506]], "relaxed_in": "r²SCAN", "before_relaxation": {"source": "a calculated one from the Alexandria database", "space_group": "P4/mmm", "cell": {"a": 3.171, "c": 6.344}, "sites": [["W", "1a", 0, 0, 0], ["Mo", "1b", 0, 0, 0.5], ["Mo", "2h", 0.5, 0.5, 0.2508]]}}, "notes_on_the_results": {"notes": ["Another structure of this formula, one from OQMD in space group Fm-3m, lies 1 meV per atom below the crystal, which counts as a tie, and has nearly the same volume.", "No lower state came from starting with parallel spins."]}, "run_times": {"relaxation_and_ground_state": ["The learned potential PET-MAD, first guess at the structure, which DFT may not use (4 atoms): 14 s on 4 vCPUs (AMD EPYC).", "r²SCAN single point, 4 runs (4 atoms): from 6 s (486 k-points, light settings) to 11 s (486 k-points, spin-polarised, light settings) on 4 vCPUs, summing to 35 s.", "r²SCAN relaxation (4 atoms, 576 k-points, 6 steps): 9 s on 4 vCPUs (AMD EPYC).", "r²SCAN relaxation (4 atoms, 3,388 k-points, 6 steps): 9 s on 16 vCPUs (AMD EPYC).", "r²SCAN single point with band energies (4 atoms, 810 k-points, bands at 306 k-points): 9 s on 4 vCPUs (AMD EPYC).", "r²SCAN single point with density of states (4 atoms, 2,250 k-points): 7 s on 4 vCPUs (AMD EPYC).", "r²SCAN+SOC single point with density of states (4 atoms, 2,250 k-points): 14 s on 16 vCPUs (AMD EPYC).", "Together these used 11 vCPU-minutes."]}}